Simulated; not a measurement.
{"formula": "CaAg6Zn6", "space_group": "Immm", "property": "plasma frequency and Fermi velocity", "method": {"name": "r²SCAN", "program": "The DFT code and BoltzTraP2 26.3.1", "known_error": "In our tests on 28 metals, its plasma frequencies missed the measured ones by 13% in the median and were mostly too high, most of all in the magnets Fe and FeSn, at 1.7 and 2.6 times the measured."}, "notes": ["BoltzTraP2 interpolated the bands from 1220 irreducible k-points. The sums over the Fermi surface are at 300 K, without spin–orbit coupling. The plasma frequency is Drude's, unscreened. All electrons are taken to have one mean free path λ, which isn't calculated. Correlations that make electrons heavier are left out."], "structure": {"cell": {"a": 5.136, "b": 9.133, "c": 9.258}, "sites": [["Ca", "2a", 0, 0, 0], ["Ag", "4g", 0, 0.3484, 0], ["Ag", "4h", 0, 0.3014, 0.5], ["Ag", "4i", 0, 0, 0.3482], ["Zn", "4j", 0.5, 0, 0.2292], ["Zn", "8k", 0.25, 0.25, 0.25]], "relaxed_in": "r²SCAN", "starting_structure": "a calculated one from the Open Quantum Materials Database"}, "values": {"plasma_frequency_eV": 5.89, "rms_fermi_velocity_1e5_m_per_s": 8.52, "resistivity_times_mean_free_path_1e-16_ohm_m2": 12.8, "lowest_plasma_frequency_eV": 5.73, "highest_plasma_frequency_eV": 6.02, "resistivity_times_mean_free_path_along_best_axis_1e-16_ohm_m2": 12.3, "resistivity_times_mean_free_path_along_worst_axis_1e-16_ohm_m2": 13.2}, "ground_state": {"method": "r²SCAN", "program": "dft", "energy_above_hull_meV_per_atom": 0, "magnetic_order": "none"}, "notes_on_the_results": {"notes": ["The plasma frequency is 6.02 eV along b, 5.92 along c and 5.73 along a, with a root mean square of 5.89. On their own k-mesh, these sums have 0.31 states per eV and atom at the Fermi level.", "The resistivity times λ is 12.3 × 10⁻¹⁶ Ω m² along b, 13.0 along c and 13.2 along a, with a harmonic mean of 12.8."]}, "run_times": {"this_property": ["r²SCAN single point with band energies, 8 runs (13 atoms, 256 k-points): from 11 s (bands at 72 k-points) to 36 s (bands at 320 k-points) on 16 vCPUs (AMD EPYC), summing to 3.6 min.", "BoltzTraP2, band interpolation and Boltzmann transport, 4 runs (13 atoms, 8 bands): from 7 s (72 irreducible k-points) to 14 s (1,220 irreducible k-points) on 4 vCPUs (AMD EPYC), summing to 41 s.", "Together these used 60 vCPU-minutes."]}}